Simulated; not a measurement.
{"stack_from_the_bottom_up": "Mo(110) | about 12 Si atoms per nm² | Mo(110)", "subject": "The electrical resistance and the adhesion of a join that holds foreign atoms, such as an etch, a precursor or the air leaves, as at the floor of a via in a chip's wiring.", "series": ["Conductors on both sides of about 12 Si atoms per nm² (what changes is the conductor)", "Si between two crystals of Mo(110) (what changes is its amount)", "About 12 foreign atoms per nm² between two crystals of Mo(110) (what changes is their element)"], "method": {"structure": "Plane-wave PAW r²SCAN in our DFT code, at 0 K, with a smooth cutoff centred on 450 eV and no spin–orbit coupling. The slab has 88 atoms and 56 Å², with vacuum beyond it and a dipole correction. Its crystals share one plane lattice, at which each bulk was relaxed along the normal. Each lead's outer planes keep that bulk's spacing, and the upper ones move as one block. The rest was relaxed with 14 k-points in the plane and 0.2 eV of Gaussian smearing, without spin.", "search": "The learned potentials PET-MAD-XS and PET-MAD proposed forms, in 3,600 relaxations and short anneals. Those varied each crystal's translation and twin, the foreign atoms' places, and the number of each lead's atoms at its face (by whole formula units), which come from or go to its bulk. The first, independent searches ended 0.12, 0.16, 0.19 and 0.31 J/m² over PET-MAD's lowest, and others went on from their forms, so a lower one may well exist. r²SCAN relaxed 13 forms, and the lowest that kept both leads' crystals whole is given, whose start PET-MAD had put 0.07 J/m² over its own. The faces, their orientation and the repeat were chosen, and the foreign atoms were kept at the join and from forming a gas's molecules, so their loss wasn't tried.", "resistance": "Landauer transmission at zero bias between two semi-infinite perfect crystals, from plane-wave PAW DFT in our DFT code, in r²SCAN, PBEsol and LAK (the meta-GGA of Lebeda, Aschebrock and Kümmel), all on one structure. The junction's potential comes from a slab of 168 atoms, with about 15 Å or more of each crystal, k-points that span 38 Å or more, a Gaussian smearing of 0.1 eV and no search for lower electronic states. Each crystal's potential comes from a bulk run of its own. The plane waves fade out smoothly around 450 eV in r²SCAN, 300 eV in PBEsol and 570 eV in LAK. The conductance per area, G, is averaged over the electrons' energies at 300 K, with the atoms at rest, and is summed over 100 inequivalent k-points in r²SCAN, on a fixed mesh of 14×14. With G₁ and G₂ the perfect crystals' ballistic conductances, the specific resistance is 1/G − (1/G₁ + 1/G₂)/2, a formula that takes the arriving electrons' directions to be randomised. 1 fΩ m² is 10⁻¹⁵ Ω m².", "adhesion": "The work of separation is the least that was found for a cut at the join, with the foreign atoms free to take any place on either face, so a fast crack may need more. The leads' atoms only relax after each such move, though that can rebuild a face. None comes from or goes to the bulk on parting, so the faces keep any vacancies of the join. The potentials relaxed 1,171 partings, and r²SCAN their best 5. Those came from two independent searches, whose works differed by 0.32 J/m² (9.1%). They tried other places for the foreign atoms only in cuts that ran among them or within about a plane of the nearest, though then from any depth, and only relaxed the other cuts. Each half keeps the stack's plane lattice, and was shaken and relaxed by r²SCAN, with no other search for reconstructions. The energies are single points with 32 k-points and 0.15 eV of smearing, extrapolated to none, each with a search for lower electronic states, which tries other magnetic orders in r²SCAN only. PBEsol and RPBE use r²SCAN's structures, scaled evenly to their own mean volume of the two leads."}, "checks_and_errors": {"resistance": "This method missed its lab check. On sharp joins of 27 pairs of elemental metals, the main method differed from the resistances measured in cold, mostly sputtered multilayers by a factor of 1.8 on average, with 16 too high, and several off by over threefold. A magnet counted by a quarter of the sum of its two spins' resistances. Without the 4 pairs that mix most in those samples the mean factor was 1.6. Where two pairs' measurements differ by over 75%, it ordered them rightly 83% of the time. Through a layer of h-BN it was many orders of magnitude under the one measurement, whose transferred sheet may not have been in clean contact. We found no usable measurement for a conducting liner, a residue or a compound's join. As a second code, SIESTA with TBtrans repeated 88 of our smaller junctions in PBEsol, on the same structures and by the same formula. Of those, 53 had a liner or residue, and 81 were drawn at random. It gave no result on 2 more. It hadn't finished 2 more. Our DFT code's whole resistance differed from SIESTA's by a median 1.9%, and by at most 17%.", "adhesion": "Works of adhesion missed our lab check, on 12 similar pairs, nearly all with Cu. Clean cells at 0 K differed from the measurements, most of which were made hot, by 99% of their size on average (10 too high).", "our_tests_of_these_stacks": "In 12 stacks, longer leads with refined k-points moved the resistance by under 4%, but by 9% through graphene. In eight, denser k-points moved the work by under 1%. The structure is far less sure. Nearly tied forms have differed twofold in resistance. In ten such joins a repeat of 1.6 to 2 times the area, with nearly the same amount, changed the resistance by a median 11% and by up to 33%. It changed the work by a median 11% and by up to 43%, except that the weakest join's doubled. Those changes include any misses of the searches. In 12 drawn at random, a search of twice the effort from another seed ended over 0.01 J/m² lower twice and higher twice, by up to 0.09 J/m² (about 4% of a typical work). ", "limits": "A join with foreign atoms is in the lowest form that was found with the conductors' faces free to rearrange, and not as a process would leave it. Leads of one conductor are aligned or twinned, so their clean join has no ordinary grain boundary and little or no resistance, whereas two conductors' has its own. The repeat is too small for wide islands. Semilocal functionals can make an oxide or a halide conduct too well."}, "layers_in_r²SCAN": {"lower Mo": {"crystal": "bcc", "surface_cells": 8, "principal_strains_in_the_plane_percent": [0.0, 0.0], "strain_along_the_normal_percent": 0.0}, "Si": {"atoms": {"Si": 7}, "atoms_per_nm2": 12.5, "range_of_their_heights_A": 4.64}, "upper Mo": {"crystal": "bcc", "surface_cells": 8, "principal_strains_in_the_plane_percent": [0.0, 0.0], "strain_along_the_normal_percent": 0.0, "least_angle_between_its_closest_rows_and_those_of_the_crystal_below_deg": 0}, "the_conductor's_atoms_at_the_join_beyond_two_perfect_faces": 1}, "resistance": {"by_method": {"r²SCAN": {"specific_resistance_fOhm_m2": 1.52, "conductance_per_fOhm_m2": 0.4187, "perfect_crystal's_ballistic_conductance_per_fOhm_m2": 1.16, "percent_of_channels_reflected": 63.8, "change_in_the_resistance_on_every_other_k_point_percent": -0.3}, "PBEsol": {"specific_resistance_fOhm_m2": 1.4, "conductance_per_fOhm_m2": 0.4461, "perfect_crystal's_ballistic_conductance_per_fOhm_m2": 1.19, "percent_of_channels_reflected": 62.6, "change_in_the_resistance_on_every_other_k_point_percent": -0.6}, "LAK": {"specific_resistance_fOhm_m2": 1.67, "conductance_per_fOhm_m2": 0.3902, "perfect_crystal's_ballistic_conductance_per_fOhm_m2": 1.12, "percent_of_channels_reflected": 65.1, "change_in_the_resistance_on_every_other_k_point_percent": -0.5}}, "range_across_methods_as_percent_of_their_mean": 17.1, "what_it_adds_to_a_via_of_10_by_10_nm_in_r²SCAN_ohm": 15.2}, "adhesion": {"the weakest cut": {"work_of_separation_J_m2": {"r²SCAN": 3.55, "PBEsol": 3.9, "RPBE": 3.04}, "Si_atoms_on_each_half": {"lower": 3, "upper": 4}, "outer_layers_of_each_relaxed_half_ending_at_its_face": {"lower": "8 Mo / 5 Mo + 3 Si", "upper": "8 Mo / 4 Mo + 4 Si"}, "work_functions_of_the_parted_faces_in_r²SCAN_eV": {"lower half": 4.31, "upper half": 4.18}}}, "other_low_forms": [{"r²SCAN_energy_over_the_given_form_J_m2": 0.058, "the_conductor's_atoms_at_the_join_beyond_two_perfect_faces": 2, "r²SCAN_specific_resistance_fOhm_m2": 2.03}, {"r²SCAN_energy_over_the_given_form_J_m2": 0.066, "r²SCAN_specific_resistance_fOhm_m2": 1.61}], "with_copper_for_comparison": {"Cu(111) | about 12 Si atoms per nm² | Cu(111)": {"specific_resistance_fOhm_m2": {"r²SCAN": 0.41, "PBEsol": 0.388, "LAK": 0.439}, "work_of_separation_J_m2": {"r²SCAN": 2.28, "PBEsol": 2.53, "RPBE": 1.69}, "notes": ["On parting, 6 Cu of the leads moved by over 1 Å (up to 2.6), and the work includes whatever that rebuilding gains."]}}, "bonds_and_charges_in_r²SCAN": {"Si": {"its_atoms": {"Si": {"atoms": 7, "mean_bader_charge_e": -0.49}}, "their_neighbours": {"Si-Si": {"shortest_A": 3.23}, "Si-Mo": {"shortest_A": 2.53, "within_3.07_A": {"for_each_atom": 10.9, "mean_A": 2.75}}}, "the_leads'_atoms_within_its_range_of_heights": {"Mo": {"atoms": 17, "mean_bader_charge_e": 0.14}}, "the_leads'_atoms_that_it_touches_beyond_that_range": {"Mo": {"atoms": 14, "mean_bader_charge_e": 0.07}}}, "the leads' deeper relaxed planes": {"lower Mo": {"Mo": {"atoms": 9, "mean_bader_charge_e": 0.02}}, "upper Mo": {"Mo": {"atoms": 9, "mean_bader_charge_e": 0.02}}}, "net_bader_charge_e_per_nm2": {"Si": -6.1}}, "notes": ["From the bottom up, the repeat's layers of atoms around the Si are 8 Mo / 6 Mo + 2 Si / 5 Mo + 3 Si / 6 Mo + 2 Si / 8 Mo, with 2.2, 2.1, 2.1 and 2.2 Å between their mean heights. The plane there that the fewest bonds between the leads' atoms cross has 48% as many as in the lower crystal, counting a bond as fading from 2.81 to 3.14 Å.", "On parting, 6 Mo of the leads moved by over 1 Å (up to 3.3), and the work includes whatever that rebuilding gains."], "structure": {"about": "The relaxed slab. Its first 16 atoms and its next 16 are perfect crystal, which the lower and the upper lead continue.", "cell_A": [[7.7178, 0.0, 0.0], [2.5726, 7.2764, 0.0], [0.0, 0.0, 36.0]], "atoms_A": [["Mo", 5.145, 3.638, 8.728], ["Mo", 5.145, 6.367, 8.728], ["Mo", 2.573, 1.819, 8.728], ["Mo", 2.573, 4.548, 8.728], ["Mo", 0.0, 0.0, 8.728], ["Mo", 7.718, 2.729, 8.728], ["Mo", 7.718, 5.457, 8.728], ["Mo", 5.145, 0.91, 8.728], ["Mo", 6.432, 4.548, 6.5], ["Mo", 3.859, 0.0, 6.5], ["Mo", 3.859, 2.729, 6.5], ["Mo", 3.859, 5.457, 6.5], ["Mo", 1.286, 0.91, 6.5], ["Mo", 1.286, 3.638, 6.5], ["Mo", 9.004, 6.367, 6.5], ["Mo", 6.432, 1.819, 6.5], ["Mo", 2.705, 6.993, 26.273], ["Mo", 2.705, 4.264, 26.273], ["Mo", 2.705, 1.536, 26.273], ["Mo", 5.278, 6.083, 26.273], ["Mo", 5.278, 3.355, 26.273], ["Mo", 5.278, 0.626, 26.273], ["Mo", 7.85, 5.174, 26.273], ["Mo", 7.85, 2.445, 26.273], ["Mo", 1.419, 0.626, 28.501], ["Mo", 3.991, 5.174, 28.501], ["Mo", 3.991, 2.445, 28.501], ["Mo", 6.564, 6.993, 28.501], ["Mo", 6.564, 4.264, 28.501], ["Mo", 6.564, 1.536, 28.501], ["Mo", 9.136, 6.083, 28.501], ["Mo", 1.419, 3.355, 28.501], ["Mo", 1.297, 0.898, 15.389], ["Mo", 1.331, 3.621, 15.409], ["Mo", 8.933, 6.453, 15.488], ["Mo", 6.446, 4.544, 15.371], ["Mo", 3.887, 2.651, 15.333], ["Mo", 3.925, 5.502, 15.426], ["Mo", 2.587, 1.802, 13.199], ["Mo", 2.573, 4.564, 13.199], ["Mo", 7.704, 0.022, 13.214], ["Mo", 7.739, 2.747, 13.142], ["Mo", 7.718, 5.474, 13.214], ["Mo", 5.161, 0.906, 13.148], ["Mo", 5.156, 3.617, 13.204], ["Mo", 5.108, 6.339, 13.121], ["Mo", 3.857, 2.734, 10.947], ["Mo", 3.85, 5.452, 10.97], ["Mo", 1.285, 0.908, 10.943], ["Mo", 1.292, 3.643, 10.974], ["Mo", 9.005, 6.363, 10.954], ["Mo", 6.436, 1.821, 10.958], ["Mo", 6.436, 4.55, 10.943], ["Mo", 3.86, 0.002, 10.947], ["Mo", 6.499, 1.49, 19.574], ["Mo", 9.126, 6.094, 19.611], ["Mo", 7.735, 2.492, 17.49], ["Mo", 1.375, 3.37, 19.592], ["Mo", 5.361, 6.456, 17.678], ["Mo", 3.978, 2.448, 19.629], ["Mo", 6.537, 4.341, 19.667], ["Mo", 7.836, 5.189, 21.801], ["Mo", 7.851, 2.428, 21.801], ["Mo", 2.72, 6.969, 21.786], ["Mo", 2.685, 4.245, 21.859], ["Mo", 2.706, 1.517, 21.787], ["Mo", 5.262, 6.085, 21.852], ["Mo", 5.267, 3.374, 21.796], ["Mo", 5.316, 0.652, 21.879], ["Mo", 9.139, 6.084, 24.057], ["Mo", 1.413, 3.349, 24.026], ["Mo", 1.418, 0.629, 24.047], ["Mo", 3.987, 5.171, 24.042], ["Mo", 3.987, 2.442, 24.057], ["Mo", 6.563, 6.991, 24.054], ["Mo", 6.567, 4.258, 24.053], ["Mo", 6.574, 1.54, 24.031], ["Si", 6.297, 7.206, 15.178], ["Si", 2.639, 7.134, 17.5], ["Si", 7.8, 5.061, 17.54], ["Si", 3.958, 5.079, 19.743], ["Si", 6.7, 7.062, 19.822], ["Si", 2.623, 1.93, 17.461], ["Si", 6.465, 1.913, 15.257], ["Mo", 5.063, 0.536, 17.322], ["Mo", 5.212, 3.496, 17.5], ["Mo", 2.688, 4.5, 17.51], ["Mo", 1.491, 0.539, 19.512]]}, "run_times": ["r²SCAN relaxation of a bulk crystal, in our DFT code (1 atoms): 4 s on 8 vCPUs (AMD EPYC).", "r²SCAN relaxation of the bulk crystals on their common plane lattice, in our DFT code (1 atoms): 9 s on 16 vCPUs (AMD EPYC).", "search for the stack's forms with the learned potentials PET-MAD-XS and PET-MAD, 13 runs (88 atoms): 742 to 2,761 s each on 16 vCPUs (AMD EPYC, Intel Xeon).", "r²SCAN relaxation of the stack, in our DFT code, 13 runs (87 to 90 atoms): 277 to 1,157 s each on 16 vCPUs (AMD EPYC, Intel Xeon).", "r²SCAN single point of a strained bulk crystal, in our DFT code (1 atoms): 15 s on 16 vCPUs (AMD EPYC).", "r²SCAN single point, in our DFT code, 5 runs (40 to 89 atoms): 389 to 3,237 s each on 16 vCPUs (AMD EPYC, Intel Xeon).", "search for the weakest cut with the learned potentials PET-MAD-XS and PET-MAD, 2 runs (88 atoms): 235 to 433 s each on 16 vCPUs (AMD EPYC).", "r²SCAN relaxation of one of the parted halves, in our DFT code, 10 runs (40 to 48 atoms): 47 to 187 s each on 16 vCPUs (AMD EPYC, Intel Xeon).", "PBEsol relaxation of a bulk crystal, in our DFT code (1 atoms): 6 s on 8 vCPUs (AMD EPYC).", "PBEsol single point, in our DFT code, 3 runs (40 to 88 atoms): 154 to 1,168 s each on 16 vCPUs (AMD EPYC 9R45, Intel Xeon).", "RPBE relaxation of a bulk crystal, in our DFT code (1 atoms): 6 s on 8 vCPUs (AMD EPYC).", "RPBE single point, in our DFT code, 3 runs (40 to 88 atoms): 205 to 1,254 s each on 16 vCPUs (AMD EPYC, Intel Xeon).", "r²SCAN transmission in our DFT code, 3 runs (168 to 169 atoms): 68 to 86 s each on one H100.", "PBEsol transmission in our DFT code (168 atoms): 69 s on one H100.", "LAK transmission in our DFT code (168 atoms): 91 s on one H100."]}